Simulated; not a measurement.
{"formula": "Y3ScO6", "space_group": "Cmc2_1", "property": "point defect", "of": {"defect": "Zr on Y's site", "site": ["Y", "8b", 0.1998, 0.3874, 0.053]}, "method": {"name": "HSE06 supercell at one k-point, with the atoms held where r²SCAN left them after a search in PBEsol, and corrected for its size, with a higher spin's energy counted from its closed shell's by a second code", "program": "VASP 6.6.1, with our DFT code for the band gap and the permittivities, our DFT code for the energy of a higher spin against its closed shell, and pydefect 0.10.1 for the correction", "known_error": "Twenty donors' levels were 0.13 eV from measured ones on average, but the eight deeper than 0.1 eV were 0.3 off and the worst 1.2. None of those checks against measurement had a state whose energy was counted from its closed shell's by a second code, as one is here."}, "notes": ["Charges from +1 to −1 were calculated, in a supercell of 80 atoms whose images lie 10.5 Å apart. There, at one mean-value k-point, away from Γ, VASP relaxed twelve defect structures with PBEsol, and then, with r²SCAN, the best at each charge that the defect held. A relaxation stops, often at its first step in the second functional, once it is predicted to gain under 4 meV more in the first or 8 meV in the second, and that gain is counted. One that runs out of steps may have up to 50 meV left. The size correction (after Kumagai and Oba) uses a static permittivity of 14.4 to 17.9 by axis. Of two sites it is on the one that is lowest at a charge of +1, by 0.12 eV in PBEsol. Its other charges were started only there, and on another site its levels may differ.", "VASP then ran HSE06 on four of the defect's structures and on the perfect cell, with the atoms held. Those are the states that were stable in r²SCAN or might become so, with any other spin that lay lowest in PBEsol but that neither of the two could hold, and the hybrid hasn't tested any other charge. The valence-band top is the perfect cell's highest level, moved by r²SCAN's step from its k-point to the true top, and the gap of 5.4 eV is HSE06's by our DFT code.", "Where Zr has a partly filled d or f shell, its levels are less sure, since its structures and spins come from semilocal functionals, and a hybrid too can misplace such a shell.", "The remaining notes are on the crystal's structure and ground state.", "The gap in r²SCAN is typically 20 to 30% too narrow, by our tests."], "caution": "Some of these results are doubtful; see the notes after them.", "structure": {"cell": {"a": 8.909, "b": 10.938, "c": 5.533}, "sites": [["Y", "4a", 0, 0.1028, 0], ["Y", "8b", 0.1998, 0.3874, 0.053], ["Sc", "4a", 0, 0.3388, 0.57], ["O", "4a", 0, 0.2775, 0.2254], ["O", "4a", 0, 0.4825, 0.8346], ["O", "8b", 0.1557, 0.2477, 0.7494], ["O", "8b", 0.1608, 0.0147, 0.2743]], "relaxed_in": "r²SCAN", "starting_structure": "a calculated one from the Alexandria database"}, "values": {"host_band_gap_eV": 5.39, "stable_charges": [1, 0, -1], "transition_levels": [{"charges": "+1/0", "above_valence_band_eV": 4.79, "below_conduction_band_eV": 0.6}, {"charges": "0/-1", "above_valence_band_eV": 5.16, "below_conduction_band_eV": 0.24}]}, "ground_state": {"method": "r²SCAN", "program": "our DFT code", "energy_above_hull_meV_per_atom": 66, "magnetic_order": "none"}, "notes_on_the_results": {"notes": ["As the Fermi level rises through the gap, the defect's charge goes from +1 to 0, then −1. (+1/0) lies 4.79 eV above the valence-band top and 0.60 eV below the conduction-band bottom. (0/−1) lies 5.16 eV above the valence-band top and 0.24 eV below the conduction-band bottom.", "Counting from the valence-band top, the study from r²SCAN's energies, in the same gap, has (+1/0) at 4.50 eV; (0/−1) unsettled at 5.24 eV. That study's energy at a charge of 0 isn't plain r²SCAN's, whose self-interaction tends to spread a carrier. The trapped electron's energy is taken from its orbital, as calculated in the same structure without that carrier.", "At a charge of +1, it has 6 O at 2.08 to 2.20 Å, where Y had 6 O at 2.23 to 2.39 Å. At a charge of 0, with one unpaired electron and 51% of the atoms' spin on one Zr, it has 6 O at 2.14 to 2.27 Å, where Y had 6 O at 2.23 to 2.39 Å. At a charge of −1, with two unpaired electrons and 36% of the atoms' spin on one Zr, it has 7 O at 2.19 to 2.57 Å, where Y had 7 O at 2.23 to 2.76 Å.", "Where a closed shell's last filled and first empty orbitals lay close in energy and were at least partly localised, our DFT code relaxed it in r²SCAN both without spin and as a triplet. For the charge of −1, where they lay 0.37 eV apart, the triplet was then relaxed in VASP too, and there it lies 0.04 eV lower than the closed shell, and so takes its place. So the spin at −1 is unsure in r²SCAN. Our DFT code then ran HSE06 on both spins, each held at its own structure in r²SCAN. The higher spin's energy is VASP's for the closed shell plus our DFT code's difference, and its atoms' spins are our DFT code's, by Hirshfeld's partition. In HSE06 the triplet at −1 is 0.10 eV lower than the closed shell, and takes its place. That is too near for HSE06 to settle the spin. No state with opposed spins and no net moment was sought.", "With self-interaction taken out, the study in r²SCAN traps an electron 0.89 eV from the conduction-band bottom, at a charge of 0. Methods can differ by half an eV or more on such a carrier, even on one structure.", "Each charge's spin was chosen at a k-point that splits degenerate levels, and in PBEsol unless another came close there or a triplet was run as above, so a higher one may be the true one. Only the nearest neighbours are listed, so longer bonds may be left out.", "In the study in r²SCAN, the last electron at a charge of −1 is bound hardly more deeply, if at all, than one that traps itself in the perfect crystal, which gains 0.38 eV with its self-interaction avoided. So it may belong or pass to the host, and that charge may not be stable. HSE06 often makes so wide a gap too narrow, by a few tenths of an eV or, in the widest, by over 2 eV, so levels may lie further from one edge or both than is given, and one just inside the true gap may be missed.", "The remaining notes are on the crystal's structure and ground state.", "The crystal lies 66 meV per atom above another structure of this formula, one built by analogy with a form of Ho₃ScO₆, in space group R-3."]}, "run_times": {"this_property": ["Our DFT code, r²SCAN single point (20 atoms, 36 k-points): 12 s on 4 vCPUs (AMD EPYC).", "Our DFT code, HSE06 single point with band energies (20 atoms, 36 k-points, bands at 3 k-points): 87 s on 16 vCPUs (AMD EPYC).", "Our DFT code, r²SCAN single point with band energies (20 atoms, 64 k-points, bands at 4 k-points): 14 s on 4 vCPUs (AMD EPYC).", "Our DFT code, r²SCAN DFPT Γ-point phonons, permittivity and Born charges with their ground state (20 atoms, 36 k-points, further k-points of its own for the field's response): 52 s on 16 vCPUs (AMD EPYC).", "pydefect, finite-size charge corrections, 22 runs: 2 to 5 s each on 4 vCPUs, summing to 54 s.", "Our DFT code, r²SCAN relaxation of a supercell's atoms, to compare its spins, 2 runs (80 atoms, 1 k-point): 3.4 min (3 steps) and 10 min (spin-polarised, 5 steps) on 4 vCPUs (Intel Xeon).", "Our DFT code, HSE06 single point of a supercell, to compare its spins, 2 runs (80 atoms, 1 k-point): 7.2 min and 14 min (spin-polarised) on 4 vCPUs (Intel Xeon).", "Its runs, timed or not, include those on the perfect crystal, and the semilocal search for the defect's structures."]}}